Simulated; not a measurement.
{"formula": "Mn2CrTiTe6", "space_group": "R3", "property": "electric field gradients and quadrupole couplings", "method": {"name": "r²SCAN+rVV10", "program": "dft", "known_error": "In our tests on 74 crystals, none a known magnet or with a U, 83 quadrupole couplings lay typically 10% from the measured ones, but small ones can be far off, and in four salts with nearly degenerate d orbitals Fe's Mössbauer splittings were mostly 1.6 to 3 times too large."}, "notes": ["The gradients are for atoms at rest. Vzz is the tensor's principal value of largest size. A coupling is the size of eQVzz/h, for the isotope's tabulated quadrupole moment Q (Stone, IAEA, INDC(NDS)-0833, 2021). A site's number counts its element's sites in the structure's order.", "Spin–orbit coupling is left out, which can move the gradients at and beside Te. In our tests it moved some heavy elements' by next to nothing, and Bi's in Bi₂Se₃ by over half.", "The gradients are those of the magnetic state, whose order, uneven filling of the orbitals or slight distortion can give a site a gradient or an asymmetry that the structure's symmetry forbids. Where it makes a site's atoms differ, the largest is given. An NQR line leaves out the hyperfine field of that order, which would split it.", "The remaining notes are on the crystal's structure and ground state.", "r²SCAN+rVV10 can give a metal moments that are too large, or that the real one lacks, and can choose the wrong order."], "caution": "Some of these results are doubtful; see the notes after them.", "values": {"sites": {"Mn1": {"Vzz_1e21_V_per_m2": 0.07, "asymmetry": 0.0, "Vzz_axis": "along c", "isotope": "55Mn", "quadrupole_coupling_size_MHz": 0.585, "highest_NQR_line_MHz": 0.176}, "Mn2": {"Vzz_1e21_V_per_m2": 0.04}, "Cr": {"Vzz_1e21_V_per_m2": 0.35, "asymmetry": 0.0, "isotope": "53Cr", "quadrupole_coupling_size_MHz": 1.28, "highest_NQR_line_MHz": 0.64}, "Ti": {"Vzz_1e21_V_per_m2": 1.62, "asymmetry": 0.0, "isotope": "49Ti", "quadrupole_coupling_size_MHz": 9.69, "highest_NQR_line_MHz": 2.08}, "Te1": {"Vzz_1e21_V_per_m2": -16.5, "asymmetry": 0.87}, "Te2": {"Vzz_1e21_V_per_m2": -16.3, "asymmetry": 0.7}}}, "structure": {"cell": {"a": 7.012, "c": 18.3}, "sites": [["Mn", "3a", 0, 0, 0], ["Mn", "3a", 0, 0, 0.4987], ["Cr", "3a", 0, 0, 0.1802], ["Ti", "3a", 0, 0, 0.6776], ["Te", "9b", -0.0019, 0.6753, 0.5903], ["Te", "9b", 0.0143, 0.3426, 0.758]], "relaxed_in": "r²SCAN+rVV10", "starting_structure": "a calculated one from the Alexandria database"}, "ground_state": {"method": "r²SCAN+rVV10", "program": "dft", "energy_above_hull_meV_per_atom": 57, "magnetic_order": "ferromagnetic"}, "notes_on_the_results": {"notes": ["By Löwdin's projections, Mn1's d orbitals hold 5.44 electrons, and dxy + dx²−y² − (dxz + dyz)/2 − dz² is −0.01, with z along the axis of Vzz; Mn2's d orbitals hold 5.43 electrons, and dxy + dx²−y² − (dxz + dyz)/2 − dz² is −0.01, with z along the axis of Vzz. These counts move charge from anions to cations, so they compare only between sites with like neighbours, and to about 0.03 electron. A positive imbalance makes Vzz more positive, but uneven p orbitals, which aren't counted, often outweigh it.", "At Cr, Ti, Te1 and Te2, a coarser mesh of k-points may change the gradient by up to a quarter, or by 0.04 × 10²¹ V/m² where it is small.", "At Mn2 the asymmetry comes out as 0.00, with Vzz along c, and 55Mn's coupling and highest NQR line as 0.284 and 0.085 MHz. Only Vzz is given as a value, and it shows only that the gradient is near zero, since in a metal so small a one may be mostly the k-mesh's noise.", "Where the asymmetry is near 1, Vzz's sign and axis say little."]}, "run_times": {"this_property": ["r²SCAN+rVV10 single point with electric field gradients, 2 runs (10 atoms, spin-polarised): 1.8 min (9×9×9 k-mesh) and 3.4 min (12×12×12 k-mesh) on 16 vCPUs (AMD EPYC).", "r²SCAN+rVV10 single point (10 atoms, 7×7×7 k-mesh, spin-polarised): 76 s on 16 vCPUs (AMD EPYC).", "Together these used 1.7 vCPU-hours."]}}